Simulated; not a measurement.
{"formula": "HfZr2Ni2Pd2As4", "space_group": "Pm", "property": "Bader charges", "method": {"name": "r²SCAN, with Bader's analysis of the density", "program": "our DFT code", "known_error": "In our tests on over 100 crystals, our DFT code's and VASP's mean charges of an element differed by 0.01 e in the median, and by about 0.3 e at most, in perchlorates, where our DFT code's match a calculation with all the electrons."}, "notes": ["Sites are numbered by element in the order of the structure's list, and are given only where an element's atoms differ by 0.05 e or more.", "A Bader charge is not an oxidation state: in a salt it's usually smaller, and in an alloy it also counts how the atoms share the space.", "Our own script averages the atoms' charges, and gives any maximum of the density on a bond between two like atoms of a non-metal or metalloid to those atoms.", "Electrons between the atoms, as in an electride, count as an atom's unless the density has a maximum there.", "The values leave out spin–orbit coupling."], "values": {"mean_charges_e": {"Hf": 1.77, "Zr": 1.61, "Ni": -0.17, "Pd": -0.46, "As": -0.93}, "charges_of_unlike_sites_e": {"As1": -0.99, "As2": -1.14, "As3": -0.88, "As4": -0.7}, "mean_basin_volumes_Å3": {"Hf": 13.8, "Zr": 13.7, "Ni": 13.3, "Pd": 18.9, "As": 21.0}}, "structure": {"cell": {"a": 6.55, "b": 3.848, "c": 7.519, "beta": 91.09}, "sites": [["Hf", "1a", 0, 0, 0], ["Zr", "1b", 0.0624, 0.5, 0.3763], ["Zr", "1b", 0.5583, 0.5, 0.5008], ["Ni", "1a", 0.3743, 0, 0.247], ["Ni", "1a", 0.8999, 0, 0.6312], ["Pd", "1b", 0.1643, 0.5, 0.7561], ["Pd", "1b", 0.6821, 0.5, 0.1149], ["As", "1a", 0.2806, 0, 0.5615], ["As", "1a", 0.7703, 0, 0.3227], ["As", "1b", 0.2915, 0.5, 0.0751], ["As", "1b", 0.7718, 0.5, 0.7967]], "relaxed_in": "r²SCAN", "starting_structure": "a calculated one from the Open Quantum Materials Database"}, "ground_state": {"method": "r²SCAN", "program": "our DFT code", "energy_above_hull_meV_per_atom": 36, "magnetic_order": "none"}, "run_times": {"this_property": ["Our DFT code, r²SCAN single point with Bader charges (11 atoms, 480 k-points): 34 s on 16 vCPUs (Intel Xeon)."]}}